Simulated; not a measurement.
{"material": "amorphous SiO₂/largely crystalline HfO₂ with an oxide layer of 75% Ba and 25% La", "family": "dipole layers between amorphous silica and largely crystalline hafnia", "design": {"dopant": "Ba", "codopant": "La", "share": 25}, "added_cations_1e14_per_cm2": {"Ba": 5.44, "La": 1.81}, "method": "Learned potentials made this structure. NEP89 quenched the two films, and PET-MAD relaxed them, and then, with every mass set to 25 u, melted the middle of the stack at 5000 K, held it at 3200 K for 4.5 ps, cooled it to 1400 K in 9 ps and then to 100 K, and relaxed it. r²SCAN at 500 eV (PAW, Γ point, dipole correction) then relaxed it for up to 12 steps, towards 0.12 eV/Å. Atoms tagged 0 stayed where the potentials put them, and those tagged 2 moved as one body. The undoped stacks' and crystalline oxides' values were calculated beforehand in the DFT code, with the same PAW files. A threshold shift is the vacuum step of a blank, which is the same stack with a layer of HfO₂, less this stack's.", "check_against_measurements": "This method missed its check: for six elements, differences between mean shifts were 0.32 V off, where 0.25 was allowed and predicting no change gives 0.44. That supports a large change's direction, and not its size. The other quantities are unchecked. No measured shift was compared for Ba.", "limits": "There is no silicon channel, gate metal or fixed charge, and the layer was put at the interface by hand. The potentials have no explicit long-range electrostatics. PET-MAD's energies favour large dipoles more than r²SCAN's do, so it probably exaggerates differences between layers. The slab's free faces can set its gap. The melt's height is fixed by an assumed volume for each oxide, which the added thickness mostly repeats.", "note": "This is one small glass. Its step scatters from glass to glass by 0.6 to 1.2 V, depending on the layer, so only the mean of many is a prediction. A state's shares are as the DFT code divides it among the atoms, and another division would give other shares.", "zero_of_the_shifts": "The blank only adds HfO₂ to HfO₂, which should shift nothing, yet its vacuum step lies 0.26 ± 0.05 V from that of the stack with no layer, for an unknown cause. So the zero of these shifts is unsure by about that much, and those from the blank were mostly more negative than the measured ones.", "threshold_shift_of_all_cells_V": {"mean": -1.266, "standard_error": 0.076, "cells": 128, "mean_from_the_stack_with_no_layer": -1.001}, "r2SCAN": {"vacuum_step_hafnia_less_silica_eV": -0.287, "slab_gap_eV": 3.88, "highest_filled_state_shares": {"Si": 0.0, "O": 0.93, "Hf": 0.04, "Ba": 0.03, "La": 0.0}, "lowest_empty_state_shares": {"Si": 0.04, "O": 0.49, "Hf": 0.19, "Ba": 0.11, "La": 0.17}, "threshold_shift_V": -1.314, "largest_force_left_eV_per_angstrom": 0.101, "dopants": {"Ba": {"effective_coordination_number": 5.35, "oxygen_bond_angstrom": 2.716, "share_of_its_oxygens_on_Si": 0.46, "share_of_its_oxygens_on_Hf": 0.64}, "La": {"effective_coordination_number": 5.21, "oxygen_bond_angstrom": 2.435, "share_of_its_oxygens_on_Si": 0.58, "share_of_its_oxygens_on_Hf": 0.5}}, "Si_O_Si_bridges": 42, "oxygens_on_one_Si": 12, "O_O_bonds": 0}, "structure_from_the_learned_potentials": {"cell_angstrom": [10.5, 10.5, 30.0], "elements": "Si Si Si Si O Si O O O O O O O O Si O Si O O O O Si Si O Si O Si Si O Si O Si O O Si O O Si Si O Si O O O Si O Si O O O O O O O O Si O O O Si O O O O O O Si O O O Si O O O O Hf Hf Hf O O Hf O Hf O Hf O O Hf O O Hf Hf O O Hf Hf O O Hf Hf O O O O Hf O O Hf O Hf O O Hf O O O O O O O Hf O O O O Hf Hf O O O O O Hf Hf O O O O O O O O Hf Hf Ba O O Ba O O O La La Ba Ba O O Ba O Ba O", "tags": "10110101010010101001100110010000001010010001110011011111001011010101111012222222211112211112212111111122111221212121221211121121221112221212222211111111111111111", "positions_angstrom": [[7.197, 10.268, 15.571], [0.029, 0.477, 6.475], [5.963, 2.051, 12.133], [2.01, 2.06, 10.281], [0.359, 4.674, 5.835], [7.081, 10.195, 10.828], [9.82, 3.483, 7.858], [6.913, 8.956, 11.917], [0.684, 6.24, 8.045], [7.99, 9.963, 14.106], [0.181, 1.954, 5.823], [3.672, 9.9, 8.127], [10.464, 7.311, 10.45], [10.15, 7.222, 5.846], [4.527, 3.732, 9.814], [7.643, 7.976, 5.924], [10.351, 6.046, 9.441], [6.54, 6.491, 7.722], [8.519, 3.264, 5.555], [4.814, 1.215, 12.8], [9.362, 8.286, 12.611], [5.299, 6.483, 8.734], [2.772, 0.63, 7.525], [7.206, 1.093, 11.602], [0.226, 7.6, 12.064], [7.267, 3.893, 7.777], [9.726, 9.904, 8.996], [3.798, 6.059, 15.087], [4.418, 3.445, 8.226], [9.18, 8.419, 6.351], [9.658, 9.838, 5.675], [4.358, 3.107, 6.656], [4.987, 6.878, 5.644], [2.139, 1.494, 8.753], [9.942, 3.579, 11.048], [1.559, 10.446, 6.683], [3.258, 9.054, 10.505], [0.732, 6.16, 6.415], [6.57, 6.749, 6.134], [5.242, 7.925, 9.408], [3.713, 6.039, 6.306], [9.44, 8.628, 7.97], [3.912, 6.239, 7.91], [5.545, 2.965, 10.792], [4.46, 9.339, 9.444], [3.249, 4.532, 14.848], [8.556, 4.02, 8.732], [9.779, 0.637, 7.919], [6.683, 3.095, 13.162], [9.536, 3.952, 19.356], [2.232, 6.563, 5.914], [0.515, 2.377, 10.797], [5.164, 5.301, 9.902], [5.658, 9.748, 15.597], [8.593, 3.262, 10.145], [7.917, 8.605, 13.229], [7.074, 5.351, 5.484], [8.817, 5.601, 9.055], [8.445, 9.996, 9.976], [9.993, 3.36, 6.246], [0.318, 4.792, 10.364], [2.324, 0.76, 11.237], [3.708, 4.437, 5.958], [5.679, 10.291, 9.956], [3.584, 1.677, 6.567], [9.454, 3.853, 12.538], [7.146, 3.866, 6.152], [3.04, 3.334, 10.413], [0.657, 9.814, 9.743], [0.72, 6.372, 12.909], [1.822, 9.76, 10.862], [5.812, 2.971, 5.922], [0.305, 7.83, 20.381], [0.805, 6.668, 24.463], [7.808, 6.667, 24.456], [4.308, 0.048, 22.986], [6.057, 2.713, 24.086], [7.808, 0.05, 22.987], [6.058, 4.184, 22.693], [9.56, 6.712, 22.501], [9.557, 2.713, 24.093], [4.09, 6.811, 13.678], [6.026, 0.84, 20.096], [7.308, 7.399, 14.084], [0.674, 2.728, 18.55], [6.059, 6.711, 22.5], [9.558, 4.184, 22.702], [2.778, 4.773, 19.705], [7.772, 5.088, 20.876], [4.447, 5.215, 20.847], [8.434, 2.742, 14.282], [7.808, 5.298, 22.983], [7.804, 3.861, 24.513], [0.962, 5.328, 20.879], [0.808, 5.3, 22.989], [9.156, 4.498, 17.238], [1.453, 4.565, 18.079], [10.156, 1.497, 19.811], [1.116, 6.696, 17.312], [2.958, 1.014, 19.52], [2.526, 6.788, 18.981], [7.903, 0.596, 20.896], [2.554, 1.464, 22.504], [2.556, 9.436, 22.702], [8.77, 2.547, 20.687], [2.124, 9.742, 19.779], [0.008, 5.552, 15.986], [0.806, 0.051, 22.989], [6.059, 1.461, 22.503], [6.201, 7.828, 20.522], [2.554, 6.715, 22.505], [8.226, 4.339, 15.333], [4.308, 5.299, 22.985], [6.006, 6.723, 18.876], [4.309, 6.665, 24.459], [10.328, 2.275, 14.37], [9.557, 9.435, 22.697], [4.308, 3.858, 24.512], [4.316, 0.447, 20.963], [6.058, 9.433, 22.696], [6.089, 4.707, 19.485], [6.893, 2.72, 19.787], [4.4, 4.132, 18.556], [0.807, 1.418, 24.464], [7.204, 4.702, 17.728], [9.579, 6.206, 20.286], [2.557, 2.712, 24.089], [8.186, 7.702, 20.46], [7.806, 9.109, 24.514], [0.804, 9.11, 24.514], [6.348, 9.505, 19.398], [4.68, 1.069, 18.499], [2.278, 7.937, 20.645], [2.556, 7.963, 24.09], [4.308, 9.108, 24.513], [0.808, 3.861, 24.516], [7.44, 1.404, 15.57], [7.808, 1.418, 24.463], [9.561, 6.367, 18.221], [4.307, 1.416, 24.458], [2.558, 4.185, 22.7], [9.557, 1.464, 22.507], [6.058, 7.961, 24.086], [9.556, 7.962, 24.087], [0.133, 0.227, 15.921], [2.746, 6.886, 16.045], [5.263, 5.989, 15.861], [9.403, 9.517, 19.143], [0.718, 8.558, 17.176], [1.821, 1.254, 17.797], [1.308, 8.886, 12.122], [0.899, 4.485, 14.192], [7.154, 6.962, 16.545], [4.155, 8.765, 17.807], [6.105, 5.597, 12.687], [9.883, 2.664, 17.024], [8.04, 9.389, 16.654], [4.187, 9.405, 13.444], [4.249, 8.196, 20.662], [5.103, 3.067, 16.36], [2.233, 2.827, 19.996]]}, "structure_after_r2SCAN": {"cell_angstrom": [10.5, 10.5, 30.0], "elements": "Si Si Si Si O Si O O O O O O O O Si O Si O O O O Si Si O Si O Si Si O Si O Si O O Si O O Si Si O Si O O O Si O Si O O O O O O O O Si O O O Si O O O O O O Si O O O Si O O O O Hf Hf Hf O O Hf O Hf O Hf O O Hf O O Hf Hf O O Hf Hf O O Hf Hf O O O O Hf O O Hf O Hf O O Hf O O O O O O O Hf O O O O Hf Hf O O O O O Hf Hf O O O O O O O O Hf Hf Ba O O Ba O O O La La Ba Ba O O Ba O Ba O", "tags": "10110101010010101001100110010000001010010001110011011111001011010101111012222222211112211112212111111122111221212121221211121121221112221212222211111111111111111", "positions_angstrom": [[7.575, 10.464, 15.506], [0.029, 0.477, 6.475], [5.988, 2.081, 12.162], [2.025, 2.076, 10.274], [0.359, 4.674, 5.835], [7.071, 10.293, 10.767], [9.82, 3.483, 7.858], [6.934, 9.084, 11.871], [0.684, 6.24, 8.045], [8.149, 10.204, 13.94], [0.181, 1.954, 5.823], [3.672, 9.9, 8.127], [10.493, 7.334, 10.395], [10.15, 7.222, 5.846], [4.53, 3.753, 9.823], [7.643, 7.976, 5.924], [10.359, 6.051, 9.431], [6.54, 6.491, 7.722], [8.519, 3.264, 5.555], [4.898, 1.166, 12.832], [9.389, 8.35, 12.469], [5.299, 6.483, 8.734], [2.772, 0.63, 7.525], [7.224, 1.198, 11.508], [0.268, 7.64, 12.007], [7.267, 3.893, 7.777], [9.726, 9.904, 8.996], [4.156, 6.086, 14.786], [4.418, 3.445, 8.226], [9.18, 8.419, 6.351], [9.658, 9.838, 5.675], [4.358, 3.107, 6.656], [4.987, 6.878, 5.644], [2.139, 1.494, 8.753], [9.971, 3.58, 10.997], [1.559, 10.446, 6.683], [3.268, 9.075, 10.494], [0.732, 6.16, 6.415], [6.57, 6.749, 6.134], [5.248, 7.941, 9.379], [3.713, 6.039, 6.306], [9.44, 8.628, 7.97], [3.912, 6.239, 7.91], [5.517, 3.0, 10.84], [4.468, 9.352, 9.439], [3.339, 4.671, 14.717], [8.556, 4.02, 8.732], [9.779, 0.637, 7.919], [6.733, 3.107, 13.192], [10.111, 4.493, 18.957], [2.232, 6.563, 5.914], [0.524, 2.368, 10.783], [5.192, 5.302, 9.879], [6.088, 9.8, 15.654], [8.606, 3.245, 10.124], [8.01, 8.812, 13.129], [7.074, 5.351, 5.484], [8.817, 5.601, 9.055], [8.429, 10.04, 9.927], [9.993, 3.36, 6.246], [0.343, 4.777, 10.298], [2.364, 0.791, 11.23], [3.708, 4.437, 5.958], [5.673, 10.34, 9.897], [3.584, 1.677, 6.567], [9.448, 3.945, 12.449], [7.146, 3.866, 6.152], [3.028, 3.364, 10.392], [0.655, 9.846, 9.756], [0.769, 6.393, 12.797], [1.844, 9.797, 10.866], [5.812, 2.971, 5.922], [0.766, 8.274, 20.091], [1.36, 7.16, 24.194], [8.363, 7.16, 24.187], [4.863, 0.541, 22.717], [6.612, 3.206, 23.817], [8.362, 0.543, 22.718], [6.612, 4.676, 22.425], [10.114, 7.205, 22.232], [10.111, 3.205, 23.824], [4.428, 6.729, 13.318], [6.521, 1.336, 19.813], [7.392, 7.649, 14.017], [1.269, 3.28, 18.226], [6.614, 7.204, 22.232], [10.113, 4.677, 22.433], [3.306, 5.368, 19.484], [8.392, 5.332, 20.615], [5.016, 5.783, 20.603], [8.618, 2.855, 14.147], [8.363, 5.791, 22.714], [8.358, 4.353, 24.245], [1.481, 5.803, 20.621], [1.363, 5.793, 22.72], [9.698, 5.081, 16.937], [2.148, 5.102, 17.795], [10.503, 2.055, 19.281], [1.726, 7.146, 17.03], [3.341, 1.57, 19.594], [2.966, 7.348, 18.807], [8.422, 1.129, 20.639], [3.109, 1.957, 22.235], [3.111, 9.929, 22.433], [9.246, 3.083, 20.351], [2.2, 10.505, 20.123], [0.498, 6.106, 15.715], [1.36, 0.543, 22.72], [6.614, 1.953, 22.234], [6.584, 8.336, 20.244], [3.108, 7.208, 22.236], [8.774, 4.516, 15.113], [4.862, 5.792, 22.716], [6.31, 7.206, 18.62], [4.864, 7.158, 24.19], [10.433, 2.202, 14.102], [10.111, 9.928, 22.428], [4.863, 4.351, 24.243], [4.861, 0.887, 20.74], [6.613, 9.926, 22.428], [6.603, 5.181, 19.229], [7.403, 3.186, 19.413], [4.928, 4.581, 18.377], [1.362, 1.911, 24.195], [7.761, 5.336, 17.532], [10.104, 6.615, 19.969], [3.112, 3.205, 23.82], [8.55, 7.961, 20.138], [8.361, 9.602, 24.245], [1.359, 9.603, 24.246], [6.89, 9.999, 19.173], [5.045, 1.571, 18.378], [2.676, 8.541, 20.524], [3.111, 8.456, 23.821], [4.863, 9.6, 24.244], [1.362, 4.353, 24.247], [7.718, 1.597, 15.579], [8.362, 1.91, 24.194], [10.238, 6.905, 17.949], [4.861, 1.909, 24.189], [3.112, 4.678, 22.431], [10.112, 1.956, 22.238], [6.613, 8.454, 23.817], [10.111, 8.454, 23.818], [0.463, 0.586, 15.912], [3.398, 7.197, 15.746], [5.654, 5.785, 15.417], [9.802, 9.961, 19.049], [1.703, 9.082, 16.852], [2.385, 1.669, 17.74], [1.344, 8.916, 12.115], [1.032, 4.528, 14.136], [7.174, 7.348, 16.396], [4.308, 9.47, 17.593], [6.598, 5.644, 12.597], [10.788, 3.413, 16.507], [8.593, 9.66, 16.476], [4.358, 9.258, 13.472], [4.625, 8.809, 20.233], [5.235, 3.235, 16.218], [2.681, 3.419, 19.804]]}, "run_times": ["melt and quench of 2 cells with the learned potential PET-MAD, 64 runs (161 atoms): 2,527 to 5,559 s each on 4 vCPUs (AMD EPYC, Intel Xeon).", "r²SCAN relaxation, 128 runs (161 atoms): 138 to 1,475 s each on 16 vCPUs (AMD EPYC, Intel Xeon).", "HSE06 single point, 4 runs (161 atoms): 414 to 770 s each on 16 vCPUs (AMD EPYC, Intel Xeon)."]}